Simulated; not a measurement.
{"formula": "CsNaCeF6", "space_group": "P-31c", "property": "band gap", "method": {"name": "HSE06, without phonons or spin–orbit coupling, but for the values that name the coupling", "program": "dft", "known_error": "In our three tests on gaps that end in an empty f level, HSE06 without spin–orbit coupling lay 0 to 1.1 eV above the measured optical gap."}, "notes": ["The change that spin–orbit coupling makes to the gap is from HSE06 made self-consistent with it.", "Coordinates of k are in the reciprocal axes of the conventional cell."], "values": {"band_gap_eV": 5.48, "gap_type": "direct", "valence_top_at": "Γ", "conduction_bottom_at": "Γ", "least_direct_gap_eV": 5.48, "band_gap_with_spin_orbit_eV": 5.34, "valence_top_with_spin_orbit_at": "near k = (0.33, 0.33, 0.08)", "conduction_bottom_with_spin_orbit_at": "near k = (0.33, 0.33, 0.08)", "least_direct_gap_with_spin_orbit_eV": 5.34}, "structure": {"cell": {"a": 6.063, "c": 12.591}, "sites": [["Cs", "2b", 0, 0, 0], ["Na", "2c", "1/3", "2/3", 0.25], ["Ce", "2d", "2/3", "1/3", 0.25], ["F", "12i", 0.017, 0.3901, 0.6553]], "relaxed_in": "r²SCAN", "starting_structure": "a calculated one from the Alexandria database"}, "ground_state": {"method": "r²SCAN", "program": "dft", "energy_above_hull_meV_per_atom": 48, "band_gap_eV": 3.53, "magnetic_order": "none"}, "run_times": {"this_property": ["HSE06 single point with band energies, 2 runs (18 atoms, bands at 3 k-points): 99 s (12 k-points) and 2.0 min (18 k-points) on 16 vCPUs (Intel Xeon).", "r²SCAN+SOC single point with band energies (18 atoms, 32 k-points, with a search for the band edges over many further k-points): 16 s on 16 vCPUs (Intel Xeon).", "HSE06+SOC single point with band energies (18 atoms, 12 k-points, bands at 1 k-point): 3.3 min on 32 vCPUs (Intel Xeon).", "Together these used 2.8 vCPU-hours."]}}